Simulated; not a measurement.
{"formula": "La12Co2Ir5", "space_group": "C2/m", "property": "orbital make-up of the electronic states", "method": {"name": "r²SCAN, with Löwdin's projections of the states", "program": "our DFT code", "known_error": "In our tests on 61 crystals, our DFT code and VASP agreed within 0.05 eV on a centre and 1 point on a share nine times in ten, but another choice of orbitals often changes a share by 10 to 60% of itself, and typically moves a centre by 0.1 eV, or by 0.3 for an early metal's d and 0.7 for a metal's p."}, "notes": ["Our DFT code projects the states on free atoms' orbitals, made orthogonal by Löwdin's method, and our own script averages over energy, so counts and shares are approximate.", "A shell's centre is the mean energy of the middle 80% of its filled states, over all its element's atoms, and its marks are the means around their 10% and 90% points. Its count includes its share of the bonds, so a formally empty shell has one too.", "Energies are from the Fermi level, and states are counted down to −12 eV, or −17 for La 5d. A shell may have gaps between its marks, so its centre is a mean and needn't be a level. Weight in a distant band can pull a mark far out, and the centre too.", "Densities of states are of both spins, and are converged to about 5%, except beside narrow peaks and in dips. Those at the Fermi level are averaged over about 0.1 eV, so beside a steep edge they take in its tail.", "The rest of the states lies in shells that aren't named, such as most elements' outer s, or in no orbital, as between the atoms. Most metals' empty p shells aren't projected on, so their neighbours' counts and shares take in part of that weight.", "The d shell of La is wide enough to take in part of the neighbours' states, so its weight in the filled states and at the Fermi level can be too high.", "The f shell of La is empty in the free atom, so its count is mixed in from other states, and its weight in the filled states and at the Fermi level depends much on the projection.", "These states are calculated without spin–orbit coupling, which would split Ir 5d.", "The remaining notes are on the crystal's structure and ground state.", "r²SCAN puts the magnetic metals Cr, Fe and Co too low in energy beside many of their compounds, so one that has been made can seem unstable, most of all where that element is among its competing phases."], "caution": "The crystal's structure or ground state is in some doubt; see the notes after the results.", "structure": {"cell": {"a": 15.965, "b": 7.467, "c": 9.636, "beta": 106.49}, "sites": [["La", "4i", 0.0438, 0, 0.7983], ["La", "4i", 0.495, 0, 0.2021], ["La", "8j", 0.1497, 0.2528, 0.5564], ["La", "8j", 0.1729, 0.2518, 0.1085], ["Co", "4g", 0, 0.187, 0], ["Ir", "2c", 0, 0, 0.5], ["Ir", "4i", 0.3044, 0, 0.6486], ["Ir", "4i", 0.3197, 0, 0.1622]], "relaxed_in": "r²SCAN", "starting_structure": "a calculated one from the Alexandria database"}, "values": {"filled_shells": {"La 5d": {"electrons_per_atom": 2.2, "centre_eV": -2.01, "lower_mark_eV": -3.5, "upper_mark_eV": -0.3}, "La 4f": {"electrons_per_atom": 0.2, "centre_eV": -1.94, "lower_mark_eV": -3.1, "upper_mark_eV": -0.3}, "Co 3d": {"electrons_per_atom": 8.0, "centre_eV": -1.6, "lower_mark_eV": -2.3, "upper_mark_eV": -0.9}, "Ir 5d": {"electrons_per_atom": 8.0, "centre_eV": -2.63, "lower_mark_eV": -3.2, "upper_mark_eV": -2.0}}, "states_at_the_fermi_level_per_eV_per_atom": 0.8, "mean_states_per_eV_per_atom_in_ranges_from_the_fermi_level": {"−1.5 to 0 eV": 0.76, "−0.3 to 0 eV": 0.78, "0 to 0.3 eV": 0.73, "0 to 1.5 eV": 1.0}, "shares_at_the_fermi_level_percent": {"La 5d": 64, "Ir 5d": 6, "La 4f": 6, "Co 3d": 5, "the rest": 19}, "states_at_the_fermi_level_per_eV_per_atom_of_its_element": {"La 5d": 0.81, "La 4f": 0.076, "Co 3d": 0.36, "Ir 5d": 0.19}}, "ground_state": {"method": "r²SCAN", "program": "our DFT code", "energy_above_hull_meV_per_atom": 70, "magnetic_order": "none"}, "notes_on_the_results": {"notes": ["Within 1.5 eV of the Fermi level the density of states, per eV and atom and averaged over about 0.1 eV, is highest (1.36) at the upper end of that range. Within 1.5 eV of the Fermi level it is lowest (0.50) at −1.05 eV.", "The remaining notes are on the crystal's structure and ground state.", "The crystal's relaxation moved far from the starting structure."]}, "run_times": {"this_property": ["Our DFT code, r²SCAN single point with density of states (19 atoms, 144 k-points, 700-point k-mesh for the density of states): 7.0 min on 16 vCPUs (Intel Xeon)."]}}